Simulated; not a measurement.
{"formula": "BaSrTa2O7", "space_group": "Immm", "property": "vacancy", "of": {"defect": "O vacancy", "site": ["O", "4h", 0, 0.2129, 0.5], "charge": 0}, "method": {"name": "r²SCAN supercell, relaxed in a fixed cell", "program": "dft", "known_error": "In 25 pure metals the vacancy's energy was 0.3 eV from the measured one on average and up to 1.1 eV off, and O's in twelve oxides 0.8 eV and up to 1.9; no alloy or metallic compound was checked, and of magnetic compounds only two oxides, whose O vacancies were 0.3 and 0.9 eV too high."}, "notes": ["It is in a supercell of 88 atoms that repeats every 11.1 Å.", "In the compound the chemical potential of O is at most its element's, and wherever it is lower, the vacancy costs less by as much.", "This functional tends to spread electrons that may really be localised, with a distortion and a deep level, and no starting structure was made to localise a single one.", "Only the neutral defect was calculated, though in a crystal with a gap a charged one may cost less.", "An element's sites are numbered in the order in which the structure lists them.", "The values leave out spin–orbit coupling.", "The remaining notes are on the crystal's structure and ground state.", "The gap in r²SCAN is typically 20 to 30% too narrow, by our tests."], "caution": "Some of these results are doubtful; see the notes after them.", "structure": {"cell": {"a": 3.993, "b": 7.838, "c": 20.294}, "sites": [["Ba", "4i", 0, 0, 0.2378], ["Sr", "2a", 0, 0, 0], ["Sr", "2d", 0.5, 0, 0.5], ["Ta", "8l", 0, 0.2519, 0.3972], ["O", "4h", 0, 0.2129, 0.5], ["O", "4i", 0, 0, 0.3877], ["O", "4j", 0.5, 0, 0.0795], ["O", "8l", 0, 0.2464, 0.0924], ["O", "8l", 0, 0.2964, 0.3072]], "relaxed_in": "r²SCAN", "starting_structure": "a measured one from the Crystallography Open Database"}, "values": {"formation_energy_with_its_atom_put_in_its_element_eV": 5.75, "the_same_with_no_atom_moved_eV": 6.75, "element_as": "O₂ molecules", "change_of_net_moment_muB": 0.0}, "ground_state": {"method": "r²SCAN", "program": "dft", "energy_above_hull_meV_per_atom": 0, "magnetic_order": "none"}, "notes_on_the_results": {"notes": ["Of the sites that DFT relaxed, the cheapest is O1.", "Relaxing moves the nearest atoms: 2 Ta by 0.16 Å outwards.", "The crystal's gap in r²SCAN is 2.74 eV, and the vacancy leaves 2.0 electrons in the conduction band or near it. Electrons or holes crowd the band of so small a cell, and an estimate of that, 0.52 eV, has been taken off the energy. Even so, the vacancy's energy can lie 0.5 eV from a lone one's.", "A learned potential (PET-OMat) gave DFT its first guesses, and found no other low minimum by pushing the atoms around this vacancy. From the undistorted crystal, DFT reached the same energy. Also relaxed: O5, 0.34 eV higher (its largest move is Ta's 0.18 Å and its highest filled level lies about 2.9 eV above the valence band); O4, 0.96 eV higher (its largest move is O's 0.08 Å and its highest filled level lies about 2.7 eV above the valence band); O3, 1.00 eV higher (its largest move is O's 0.15 Å and its highest filled level lies about 2.6 eV above the valence band); O2, 1.06 eV higher."]}, "run_times": {"this_property": ["The learned potential PET-OMat, relaxations of a supercell with a vacancy (87 atoms, 5 defect positions): 56 s on 16 vCPUs (Intel Xeon).", "r²SCAN relaxation in a fixed cell, 8 runs (8 k-points): from 30 s (88 atoms, 6 steps) to 99 s (87 atoms, spin-polarised, 6 steps) on 16 vCPUs (AMD EPYC), summing to 9.2 min.", "r²SCAN single point, 19 runs (87 atoms): from 22 s (8 k-points) to 2.2 min (18 k-points, spin-polarised) on 16 vCPUs (AMD EPYC), summing to 18 min.", "r²SCAN single point, 2 runs (22 atoms): 9 s (32 k-points) and 16 s (72 k-points) on 4 vCPUs (AMD EPYC).", "Together these used 7.5 vCPU-hours.", "Its runs, timed or not, include those on the perfect crystal, but not any shared ones behind its element's energy."]}}